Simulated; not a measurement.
{"material": "TiCo₂Ga on β-Ga₂O₃(100)", "family": "contacts to zinc oxide and gallium oxide", "design": {"semiconductor": "beta-Ga2O3", "face": "(100)", "contact": "TiCo2Ga"}, "name": "TiCo₂Ga on β-Ga₂O₃(100)", "semiconductor": "beta-Ga2O3", "semiconductor_face": "(100)", "contact": "TiCo2Ga", "contact_structure": "relaxed from COD 1525031", "contact_space_group": "Fm-3m", "spin": "collinear, started from parallel moments", "terminating_element": null, "segregated_element": null, "method": "Periodic cells of alternating semiconductor and contact, each with two interfaces and its own orientation of the contact, which takes the strain. The learned potential PET-MAD chose each cell's endings and arrangement. The DFT code then relaxed all but the semiconductor's middle in r²SCAN (PAW, 480 eV). A barrier joins r²SCAN's Fermi level to the bulk's HSE06 band edges through the electrostatic potential in that middle. It and the interface energy are means of the cell's two interfaces. The interface energy is against the bulk semiconductor and the strained contact, whose strain energy is r²SCAN's, at the chemical potentials given, which are in the middle of any range that is left free, and against the pure element for any added atoms. What any stress in that crystal adds to their difference is taken out. The comparison with measurements doesn't test that strain energy. The interface energy with no reservoir has each cell at the potentials that favour it least, of those that the two crystals allow. A relaxation has settled once its forces are under 0.12 eV/Å and the next step promises under 0.03 eV, or once they are under 0.35 eV/Å and two steps have gained under 0.03 eV.", "check_against_measurements": {"summary": "This method failed its comparison with measurements on such contacts. Against published electron barriers of 28 contacts on ZnO and β-Ga₂O₃, it was 0.57 eV off (root mean square), and 0.28 eV too low on average. The difference between two contacts was 0.75 eV off, which is worse than the 0.25 eV of predicting none, as it makes barriers vary with the metal far more than measured ones do. Compounds and interface energies are unchecked. That comparison came before the search was made to favour stoichiometric faces, and a rerun of most of its cases was still worse than predicting none. The calculated gaps of ZnO and β-Ga₂O₃ are only 2.50 and 4.19 eV, against a measured 3.35 (as quoted in Allen's thesis, University of Canterbury, 2008) and 4.88 (as quoted by Mock et al., Physical Review B 96, 245205, 2017), so hole barriers are probably too low. So these values are this method's, and aren't known to be a real contact's.", "properties": {}}, "notes": ["every interface is clean and at 0 K; the search lets the outer 3 to 4 Å of each crystal mix, which for a reactive metal can take up most or all of the contact, as that may be only 11 Å thick", "the search is short and can miss the lowest arrangement, and the barriers have no image lowering or band bending", "the k-mesh is shifted to leave out the zone's centre, so states at a band's very edge aren't sampled; a negative barrier means that the Fermi level lies in the band, and its size is rough", "in choosing the cells, any more or less O than a stoichiometric face has was priced at whichever end of the semiconductor's range of chemical potentials favours it least"], "caution": "Some of these results are doubtful; see the notes after them.", "electron_barrier_eV": 0.1, "hole_barrier_eV": 4.08, "hse06_band_gap_eV": 4.19, "interface_energy_J_per_m2": -0.43, "interface_energy_with_no_reservoir_J_per_m2": 1.05, "values_are": "means over the cells", "cells_without_a_result": 0, "barrier_standard_error_eV": 0.4, "barrier_standard_error_is": "from the difference between a cell's two interfaces", "chemical_potentials_against_the_elements_eV": {"Ga": -0.68, "O": -3.03, "Ti": -0.68, "Co": -0.34}, "cells": [{"contact_face": "(100)", "contact_strains_percent": [4.9, 0.3], "area_angstrom2": 35.3, "formula": "Co16Ga39O49Ti12", "electron_barrier_eV": 0.1, "hole_barrier_eV": 4.08, "interface_energy_J_per_m2": -0.43, "rough_electron_barriers_at_the_semiconductors_upper_and_lower_faces_from_the_field_in_its_middle_eV": [0.5, -0.3], "k_mesh": [6, 4, 1], "largest_force_eV_per_angstrom": 0.153, "relaxation_settled": true, "thickest_mixed_layer_angstrom": 2.1, "contact_atoms": 37, "contact_atoms_over_3.6_angstrom_from_the_semiconductors": 23, "structure_from_the_learned_potential": {"lattice_angstrom": [[0.0, 5.808, 0.0], [-6.077, 0.0, 0.0], [-1.442, -1.417, 37.351]], "species": ["Ti", "Ti", "Ga", "Ga", "Co", "Co", "Co", "Co", "Ga", "Ga", "Ti", "Ti", "O", "Ti", "O", "O", "O", "O", "Ga", "Ga", "Ga", "O", "O", "O", "O", "Ga", "Ga", "Ga", "Ga", "O", "O", "O", "O", "O", "O", "O", "O", "Ga", "Ga", "Ga", "Ga", "O", "O", "O", "O", "Ga", "Ga", "Ga", "Ga", "O", "O", "O", "O", "O", "O", "O", "O", "Ga", "Ga", "Ga", "Ga", "O", "O", "O", "O", "Ga", "Ga", "Ga", "Ga", "O", "O", "O", "O", "O", "O", "O", "O", "Ga", "Ga", "Ga", "Ga", "O", "O", "O", "O", "Ga", "Ga", "Ti", "O", "O", "O", "O", "Ti", "Ti", "Ga", "Ga", "Co", "Co", "Co", "Co", "Ga", "Ga", "Ti", "Ti", "Co", "Co", "Co", "Co", "Ti", "Ga", "Ti", "Ga", "Co", "Co", "Co", "Co"], "cartesian_positions_angstrom": [[-4.639, 4.287, -15.964], [-1.605, 1.371, -15.926], [-1.554, 4.317, -15.908], [-4.623, 1.433, -15.91], [-3.213, 5.677, -14.68], [-0.119, 2.822, -14.516], [-3.029, 2.913, -14.434], [-6.05, -0.008, -14.428], [-4.729, 4.19, -13.217], [-1.492, 1.474, -13.172], [-1.603, 4.458, -13.119], [-4.467, 1.376, -13.107], [-2.982, 0.048, -12.709], [-6.073, 2.92, -11.07], [-4.586, 1.54, -11.054], [-1.497, 4.288, -11.047], [-1.501, 1.597, -11.007], [-4.563, 4.248, -10.973], [-3.047, 2.929, -10.87], [-1.515, 0.031, -9.99], [-4.556, 0.004, -9.976], [-3.032, 0.053, -9.009], [0.0, 2.9, -9.012], [-0.002, 0.053, -8.997], [-3.037, 2.892, -8.975], [-4.574, 2.915, -7.901], [-1.501, 2.913, -7.9], [-3.037, 5.739, -7.026], [-0.001, 5.74, -7.027], [-4.557, 4.532, -7.049], [-1.519, 4.528, -7.043], [-4.555, 1.337, -6.924], [-1.52, 1.338, -6.921], [-3.038, 0.149, -5.079], [0.001, 0.149, -5.079], [-3.038, 2.77, -4.931], [0.0, 2.77, -4.931], [-1.519, 1.561, -4.864], [-4.557, 1.561, -4.864], [-3.038, 4.38, -4.054], [0.0, 4.38, -4.054], [-1.519, 4.423, -3.02], [-4.557, 4.423, -3.02], [-1.519, 1.426, -2.931], [-4.557, 1.426, -2.931], [0.0, 1.469, -1.897], [-3.038, 1.469, -1.897], [-1.519, 4.288, -1.087], [-4.557, 4.288, -1.087], [0.0, 3.079, -1.02], [-3.038, 3.079, -1.02], [0.0, 5.69, -0.913], [-3.038, 5.69, -0.913], [-1.519, 4.504, 0.913], [-4.557, 4.504, 0.913], [-1.519, 1.308, 1.02], [-4.557, 1.308, 1.02], [0.0, 0.099, 1.087], [-3.038, 0.099, 1.087], [-1.519, 2.918, 1.897], [-4.557, 2.918, 1.897], [0.0, 2.961, 2.931], [-3.038, 2.961, 2.931], [0.0, 5.772, 3.02], [-3.038, 5.772, 3.02], [-4.557, 0.006, 4.054], [-1.519, 0.006, 4.054], [0.0, 2.826, 4.864], [-3.038, 2.826, 4.864], [-4.557, 1.616, 4.931], [-1.519, 1.616, 4.931], [-4.556, 4.235, 5.076], [-1.519, 4.232, 5.059], [-0.015, 3.047, 6.904], [-3.024, 3.048, 6.903], [-0.013, 5.631, 7.021], [-3.027, 5.632, 7.032], [-1.52, 4.43, 7.029], [-4.558, 4.438, 7.052], [-5.993, 1.449, 7.841], [-3.121, 1.455, 7.848], [-4.56, 1.509, 8.906], [-1.518, 1.458, 8.944], [-1.518, 4.303, 9.02], [-4.557, 4.348, 9.082], [-3.03, 4.381, 10.048], [-0.005, 4.288, 10.05], [-1.513, 1.436, 10.768], [-2.866, 0.072, 11.14], [-0.164, 2.795, 11.153], [-0.191, 5.795, 11.185], [-2.843, 2.882, 11.192], [-6.044, 5.762, 13.069], [-3.06, 2.911, 13.072], [-3.061, 5.792, 13.1], [-6.05, 2.892, 13.108], [-1.505, 1.425, 14.328], [-1.523, 4.338, 14.411], [-4.543, 4.334, 14.409], [-4.56, 1.432, 14.424], [-0.002, 5.79, 15.85], [-3.023, 2.878, 15.851], [-3.032, 5.788, 15.854], [-6.079, 2.885, 15.854], [-4.554, 4.334, 17.232], [-1.515, 4.338, 17.238], [-1.517, 1.428, 17.232], [-4.552, 1.433, 17.231], [-6.068, 5.789, 18.64], [-3.04, 5.782, 18.635], [-3.035, 2.886, 18.639], [-6.074, 2.878, 18.628], [-4.536, 1.434, 20.029], [-1.536, 1.416, 20.028], [-1.51, 4.343, 20.026], [-4.565, 4.323, 20.02]]}, "structure_relaxed_in_r2scan": {"lattice_angstrom": [[0.0, 5.808, 0.0], [-6.077, 0.0, 0.0], [-1.507, -1.477, 37.45]], "species": ["Ti", "Ti", "Ga", "Ga", "Co", "Co", "Co", "Co", "Ga", "Ga", "Ti", "Ti", "O", "Ti", "O", "O", "O", "O", "Ga", "Ga", "Ga", "O", "O", "O", "O", "Ga", "Ga", "Ga", "Ga", "O", "O", "O", "O", "O", "O", "O", "O", "Ga", "Ga", "Ga", "Ga", "O", "O", "O", "O", "Ga", "Ga", "Ga", "Ga", "O", "O", "O", "O", "O", "O", "O", "O", "Ga", "Ga", "Ga", "Ga", "O", "O", "O", "O", "Ga", "Ga", "Ga", "Ga", "O", "O", "O", "O", "O", "O", "O", "O", "Ga", "Ga", "Ga", "Ga", "O", "O", "O", "O", "Ga", "Ga", "Ti", "O", "O", "O", "O", "Ti", "Ti", "Ga", "Ga", "Co", "Co", "Co", "Co", "Ga", "Ga", "Ti", "Ti", "Co", "Co", "Co", "Co", "Ti", "Ga", "Ti", "Ga", "Co", "Co", "Co", "Co"], "cartesian_positions_angstrom": [[-4.578, 4.36, -16.0], [-1.527, 1.462, -15.998], [-1.518, 4.343, -15.945], [-4.58, 1.483, -15.947], [-3.056, 5.81, -14.658], [-0.016, 2.906, -14.497], [-3.05, 2.916, -14.389], [-6.085, 0.012, -14.453], [-4.694, 4.278, -13.209], [-1.417, 1.542, -13.197], [-1.622, 4.478, -13.087], [-4.464, 1.358, -13.092], [-3.024, 0.03, -12.669], [-6.076, 2.926, -11.088], [-4.545, 1.549, -11.032], [-1.534, 4.301, -11.018], [-1.581, 1.614, -10.946], [-4.494, 4.236, -10.924], [-3.04, 2.924, -10.831], [-1.533, 0.046, -9.979], [-4.545, 0.004, -9.977], [-3.039, 0.056, -8.952], [-0.0, 2.897, -8.941], [-0.001, 0.046, -8.981], [-3.037, 2.896, -8.92], [-4.578, 2.918, -7.883], [-1.498, 2.914, -7.883], [-3.036, 5.731, -7.018], [-0.002, 5.736, -7.03], [-4.559, 4.528, -6.988], [-1.517, 4.522, -6.984], [-4.557, 1.331, -6.881], [-1.518, 1.333, -6.878], [-3.038, 0.158, -5.046], [-0.0, 0.158, -5.044], [-3.038, 2.77, -4.931], [0.0, 2.77, -4.931], [-1.519, 1.561, -4.864], [-4.557, 1.561, -4.864], [-3.038, 4.38, -4.054], [0.0, 4.38, -4.054], [-1.519, 4.423, -3.02], [-4.557, 4.423, -3.02], [-1.519, 1.426, -2.931], [-4.557, 1.426, -2.931], [0.0, 1.469, -1.897], [-3.038, 1.469, -1.897], [-1.519, 4.288, -1.087], [-4.557, 4.288, -1.087], [0.0, 3.079, -1.02], [-3.038, 3.079, -1.02], [0.0, 5.69, -0.913], [-3.038, 5.69, -0.913], [-1.519, 4.504, 0.913], [-4.557, 4.504, 0.913], [-1.519, 1.308, 1.02], [-4.557, 1.308, 1.02], [0.0, 0.099, 1.087], [-3.038, 0.099, 1.087], [-1.519, 2.918, 1.897], [-4.557, 2.918, 1.897], [0.0, 2.961, 2.931], [-3.038, 2.961, 2.931], [0.0, 5.772, 3.02], [-3.038, 5.772, 3.02], [-4.557, 0.006, 4.054], [-1.519, 0.006, 4.054], [0.0, 2.826, 4.864], [-3.038, 2.826, 4.864], [-4.557, 1.616, 4.931], [-1.519, 1.616, 4.931], [-4.557, 4.225, 5.037], [-1.518, 4.222, 5.023], [-0.02, 3.051, 6.869], [-3.029, 3.05, 6.869], [-0.012, 5.634, 6.972], [-3.037, 5.632, 6.973], [-1.524, 4.435, 7.031], [-4.563, 4.438, 7.057], [-6.016, 1.447, 7.838], [-3.103, 1.446, 7.839], [-4.56, 1.496, 8.858], [-1.52, 1.459, 8.89], [-1.519, 4.315, 8.979], [-4.558, 4.35, 9.039], [-3.029, 4.36, 10.036], [-0.01, 4.314, 10.038], [-1.52, 1.438, 10.766], [-2.87, 0.069, 11.077], [-0.169, 2.803, 11.088], [-0.196, 5.82, 11.141], [-2.845, 2.86, 11.148], [-6.047, 5.768, 13.052], [-3.068, 2.911, 13.056], [-3.062, 5.788, 13.053], [-6.054, 2.892, 13.057], [-1.519, 1.434, 14.298], [-1.519, 4.34, 14.393], [-4.558, 4.34, 14.378], [-4.558, 1.435, 14.393], [-0.008, 5.797, 15.822], [-3.03, 2.883, 15.822], [-3.034, 5.792, 15.83], [-6.082, 2.887, 15.83], [-4.558, 4.339, 17.228], [-1.519, 4.34, 17.242], [-1.519, 1.435, 17.224], [-4.557, 1.436, 17.224], [-6.071, 5.79, 18.653], [-3.043, 5.792, 18.643], [-3.044, 2.889, 18.653], [-6.073, 2.886, 18.643], [-4.556, 1.436, 20.053], [-1.521, 1.434, 20.054], [-1.519, 4.34, 20.055], [-4.558, 4.338, 20.059]]}}], "notes_on_the_results": {"notes": ["in cell 1 one or more of the contact's atoms have at least four O neighbours, as in their oxide, which the mixed layer's thickness can miss; the barrier is that of this reacted interface", "at electron barriers under 0.31 eV the Fermi level is inside r²SCAN's own conduction band, whose electrons may hold the barrier up", "in its cell the two crystals have mixed, so the interface isn't abrupt: the barrier there is that of the mixed layer found, and not of the contact's own crystal and face, and the interface energy includes the heat of that reaction, as far as this thin cell and short search let it go", "the search could add or remove atoms at the chemical potentials given, as if from a reservoir, and the interface energy includes what that gained; had the two crystals been their only source, with pure elements left over, the same cells would give 1.05 J/m², or less if those elements reacted in turn", "the valence edge is the highest level on the k-mesh, without spin–orbit coupling, so the gap and the hole barrier may be a little over this method's converged values", "the learned potential has no spin; in r²SCAN the moments were started parallel, and some may have turned over; no other start was tried, though another order may lie lower, and the real crystal may be antiferromagnetic or nonmagnetic"]}, "run_times": ["structure search with the learned potential PET-MAD, 2 runs (116 to 258 atoms): 557 to 1,046 s each on 16 vCPUs (AMD EPYC).", "r²SCAN relaxation (116 atoms): 2,193 s on 16 vCPUs (Intel Xeon).", "r²SCAN single point (116 atoms): 3,891 s on 16 vCPUs (Intel Xeon).", "r²SCAN relaxation of the bulk contact, strained and unstrained, in the DFT code (4 atoms): 173 s on 4 vCPUs (Intel Xeon)."]}